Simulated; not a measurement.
{"formula": "C17H15CdNO6", "space_group": "C2/c", "property": "doping limits", "method": {"name": "r²SCAN+rVV10 supercells of the charged native defects, at one k-point, corrected for their size, and set against HSE06's band edges", "program": "VASP 6.6.1, with our DFT code for the band edges and the permittivity, and pydefect 0.10.1 for the correction", "known_error": "Where two crystals' limits differed by 0.75 eV or more, the one with the lower value had reached the higher measured carrier density in 26 of 26 p-type pairs, mostly against three oxides, and 36 of 47 n-type ones, and in wide gaps the limits can be too hopeful by 0.7 eV or more."}, "notes": ["A limit is the Fermi level at which the first of these native defects costs nothing, and says nothing of whether a dopant dissolves or is shallow.", "The remaining notes are on the crystal's structure and ground state.", "The gap in r²SCAN+rVV10 is typically 20 to 30% too narrow, by our tests."], "structure": {"cell": {"a": 10.053, "b": 20.693, "c": 7.569, "beta": 107.81}, "sites": [["N", "4e", 0, 0.2457, 0.25], ["H", "4e", 0, 0.8518, 0.25], ["H", "8f", 0.0226, 0.256, 0.5958], ["H", "8f", 0.0243, 0.453, 0.5953], ["H", "8f", 0.1355, 0.4135, 0.9135], ["H", "8f", 0.1364, 0.2963, 0.9134], ["H", "8f", 0.2048, 0.0295, 0.2151], ["H", "8f", 0.2142, 0.2413, 0.3188], ["H", "8f", 0.2253, 0.1223, 0.3326], ["Cd", "4e", 0, 0.3556, 0.25], ["C", "4e", 0, 0.0396, 0.25], ["C", "4e", 0, 0.1105, 0.25], ["C", "4e", 0, 0.9041, 0.25], ["C", "8f", 0.0213, 0.4118, 0.8545], ["C", "8f", 0.0222, 0.2976, 0.8542], ["C", "8f", 0.1146, 0.0051, 0.2326], ["C", "8f", 0.1157, 0.0621, 0.7342], ["C", "8f", 0.12, 0.2124, 0.2893], ["C", "8f", 0.1244, 0.1458, 0.2925], ["C", "8f", 0.2428, 0.0969, 0.7223], ["O", "8f", 0.0298, 0.3545, 0.5799], ["O", "8f", 0.1619, 0.4363, 0.3128], ["O", "8f", 0.2464, 0.3433, 0.2469]], "relaxed_in": "r²SCAN+rVV10", "starting_structure": "a measured one from the Crystallography Open Database"}, "values": {"host_band_gap_eV": 4.27, "p_type_limit_above_valence_band_eV": null, "n_type_limit_below_conduction_band_eV": null, "growth_for_these_limits": "the only one that competing phases leave", "are_only_lower_bounds": true}, "ground_state": {"method": "r²SCAN+rVV10", "program": "our DFT code", "energy_above_hull_meV_per_atom": 193, "magnetic_order": "none"}, "notes_on_the_results": {"notes": ["The limits are from vacancies of N, H, Cd, C and O; the vacancies of whole C₁₃NH₇O₄ and C₄H₈O₂ groups; interstitial N, H, Cd, C and O; the antisites N on H, N on Cd, N on C, N on O, H on N, H on Cd, H on C, H on O, Cd on N, Cd on H, Cd on C, Cd on O, C on N, C on H, C on Cd, C on O, O on N, O on H, O on Cd and O on C. Of the sites of H and C, only three each were calculated. Net charges are in brackets, with any spin. The elements' usual charges are no guide here, so each is taken with its electrons paired at growing charges of both signs, up to one that is too great for it, and beyond 4 only as far as its ions' full charges lead. Unpaired electrons are tried where one of those states has a level for them. A listed state needn't be the defect's stable one anywhere in the gap, and at a high charge may include carriers that the host traps beside it. A defect that rebuilds its bonds in a way that wasn't calculated may cost less, which would make a limit too hopeful. No group was calculated as an interstitial. The supercell has 160 atoms, and its images lie 10.1 Å apart. There, at one mean-value k-point, away from Γ, VASP relaxed 528 defect structures with PBEsol, and then, with r²SCAN+rVV10, each defect's best at each charge that it held. A relaxation stops, often at its first step in the second functional, once it is predicted to gain under 4 meV more in the first or 8 meV in the second, and that gain is counted. One that runs out of steps may have up to 50 meV left. The size correction (after Kumagai and Oba) uses a static permittivity of 3.2 to 4.3 by axis.", "Aligned by the mean electrostatic potential, HSE06's valence-band top lies 0.53 eV below r²SCAN+rVV10's, and its conduction-band bottom 0.39 eV above r²SCAN+rVV10's, whose gap is 3.35 eV with the supercell's settings. HSE06 can make a gap this wide too narrow, and both limits too hopeful. In our tests the limits were up to 0.7 eV too hopeful in main-group oxides and nitrides, and the gaps fell shortest in salts, while those of titanates and a tantalate were about right. The chemical potentials are bounded by the crystal's competing phases, calculated in our DFT code with r²SCAN+rVV10 at 0 K, and by H₂, N₂ and O₂ at 1000 K and 1 bar, with free energies from CODATA and the NIST-JANAF tables. Any lower form of its own formula is ignored. These energies put the crystal 193 meV per atom above its competing phases of other formulas, so it is taken as level with them, which narrows the chemical potentials' range or fixes them. No growth is in equilibrium with so unstable a crystal. Its own atoms' chemical potentials are on average 0.19 eV higher than those that are used, and one element's may be many times that, which could shift a limit either way.", "p-type limit: not settled, since a calculation gave no energy for the Cd vacancy (2+), the Cd vacancy (4+), the C vacancy (2+), the C vacancy (4+), interstitial Cd (4+), interstitial C (2+), N on H (2+), N on Cd (+), N on Cd (3+), H on N (2+), H on N (4+), H on Cd (+), H on C (3+), Cd on N (3+), Cd on H (3+), Cd on C (4+) and C on Cd (4+), which might pin first. The structures that did settle put it at 3.41 eV or more, counted from the valence-band top into the gap. With the Fermi level at that value, the C₁₃NH₇O₄ vacancy (+, spin 1/2) costs nothing. This is with chemical potentials, counted from the elements at 0 K, of −0.56 eV for N, −0.32 eV for H, −0.19 eV for Cd, 0.00 eV for C and −2.56 eV for O, in equilibrium with elemental C, solid CH₄ from the Materials Project, solid H₂O from the Materials Project, solid Cd(OH)₂ from the Materials Project and solid NH₃·H₂O. By these energies the crystal can't form from H₂, N₂ and O₂ at 1000 K and 1 bar (−0.71 eV for H, −1.03 eV for N and −1.10 eV for O).", "In that growth, with the Fermi level at the valence-band top, the formation energies, in the order in which the donors would pin it, are −3.41 eV for the C₁₃NH₇O₄ vacancy (+, spin 1/2), −3.04 eV for the C₁₃NH₇O₄ vacancy (2+), −1.46 eV for N on C (+), −1.41 eV for interstitial H (+), −1.22 eV for H on O (+), −0.78 eV for Cd on H (+), −1.57 eV for interstitial Cd (2+), −0.42 eV for H on C (+), −0.73 eV for Cd on O (2+), 0.08 eV for Cd on N (+), 0.09 eV for O on N (+), 0.11 eV for the H vacancy (+), 0.14 eV for interstitial Cd (+, spin 1/2), 0.57 eV for the O vacancy (2+), 0.37 eV for the O vacancy (+, spin 1/2), 0.85 eV for N on O (+), 1.08 eV for Cd on O (+, spin 1/2), 1.10 eV for the N vacancy (+, spin 1), 1.85 eV for interstitial N (+), 2.04 eV for O on H (+), 2.22 eV for C on N (+), 2.53 eV for C on H (+) and 8.11 eV for O on Cd (+, spin 1/2). Where a defect costs more at a greater charge, by these energies it never takes that charge with the Fermi level in the gap. For a lower form of N on O (+), a lower form of H on C (+), Cd on C (2+), a lower form of Cd on O (2+), a lower form of C on H (+), C on Cd (2+), C on O (2+), a lower form of O on H (+) and O on C (+) there is only a rough estimate from PBEsol, by which each would pin the Fermi level later. Around the C₁₃NH₇O₄ vacancy (+, spin 1/2), its nearest Cd (at first 2.49 Å away) moves about 0.3 Å outwards, and its 2 nearest H (at first 2.53 to 2.70 Å away) move about 0.2 Å inwards, counted from where the group's middle was.", "n-type limit: not settled, since a calculation gave no energy for interstitial O (2−), N on Cd (3−) and H on N (2−) and the atoms didn't settle around one form of N on C (−), which might pin first. The structures that did settle put it at 0.45 eV or more, counted from the conduction-band bottom into the gap. With the Fermi level at that value, interstitial H (−) costs nothing. This is in the same growth.", "In that growth, with the Fermi level at the conduction-band bottom, the formation energies, in the order in which the acceptors would pin it, are −0.45 eV for interstitial H (−), −0.25 eV for N on O (−), −0.17 eV for H on O (−), 0.08 eV for H on C (−), 0.18 eV for C on N (−), 0.28 eV for O on H (−), 0.35 eV for N on C (−), 0.58 eV for the H vacancy (−), 0.60 eV for the N vacancy (−), 0.63 eV for H on Cd (−), 1.59 eV for the C vacancy (2−), 1.97 eV for the Cd vacancy (2−), 2.79 eV for N on H (2−), 3.34 eV for Cd on C (2−), 1.78 eV for N on H (−, spin 1/2), 1.84 eV for O on N (−), 4.55 eV for O on Cd (2−), 2.44 eV for interstitial N (−), 2.71 eV for interstitial C (−, spin 1/2), 2.80 eV for Cd on H (−), 2.91 eV for Cd on C (−, spin 1/2), 6.24 eV for C on Cd (2−), 3.25 eV for C on H (−), 3.74 eV for C on O (−, spin 1/2), 5.07 eV for C on Cd (−, spin 1/2), 5.25 eV for N on Cd (−) and 5.45 eV for O on Cd (−, spin 1/2). Where a defect costs more at a greater charge, by these energies it never takes that charge with the Fermi level in the gap. For a lower form of C on H (−) and C on O (2−) there is only a rough estimate from PBEsol, by which each would pin the Fermi level later. Interstitial H (−) has 1 C at 1.09 Å, and 2 H atoms have moved 0.9 to 1.1 Å away from it.", "The N vacancy (3+), the N vacancy (2+), the H vacancy (3+), the H vacancy (2+), the O vacancy (4+), the O vacancy (3+), the C₁₃NH₇O₄ vacancy (4+), the C₁₃NH₇O₄ vacancy (3+), the C₄H₈O₂ vacancy (2+), the C₄H₈O₂ vacancy (+), interstitial N (3+), interstitial N (2+), interstitial H (3+), interstitial H (2+), interstitial C (4+), interstitial C (3+), interstitial O (2+), interstitial O (+), N on H (4+), N on H (3+), N on C (3+), N on C (2+), N on O (3+), N on O (2+), H on Cd (3+), H on C (5+), H on C (2+), H on C (4+), H on O (3+), H on O (2+), Cd on O (4+), Cd on O (3+), C on N (3+), C on N (2+), C on H (3+), C on H (2+), C on O (4+), C on O (3+), O on N (3+), O on N (2+), O on H (3+), O on Cd (2+) and O on C (2+) are left out, since each doesn't hold that charge here, and takes electrons from the valence band or from distant atoms. The N vacancy (3−), the H vacancy (3−), the Cd vacancy (4−), the C vacancy (4−), the C vacancy (−), the O vacancy (2−), the O vacancy (−), the C₁₃NH₇O₄ vacancy (2−), the C₁₃NH₇O₄ vacancy (−), the C₄H₈O₂ vacancy (2−), the C₄H₈O₂ vacancy (−), interstitial N (3−), interstitial N (2−), interstitial H (3−), interstitial H (2−), interstitial Cd (2−), interstitial Cd (−), interstitial C (2−), interstitial O (4−), N on H (4−), N on Cd (5−), N on C (3−), N on C (2−), N on O (3−), N on O (2−), H on N (4−), H on Cd (3−), H on C (3−), H on O (3−), H on O (2−), Cd on N (−), Cd on H (3−), Cd on H (2−), Cd on C (4−), Cd on O (2−), Cd on O (−), C on N (3−), C on N (2−), C on H (3−), C on Cd (4−), C on O (4−), O on N (3−), O on N (2−), O on H (3−), O on H (2−), O on Cd (4−), O on C (2−) and O on C (−) are left out, since each doesn't hold that charge here, and gives electrons to the conduction band or to distant atoms. Cd on N (5+), Cd on N (2+), Cd on C (6+), O on H (2+), the H vacancy (2−), the Cd vacancy (−) and C on H (2−) are left out, since each gave no energy, so a limit may in truth lie deeper in the gap. Whether a defect holds a charge was tested only in PBEsol or r²SCAN, so a state that is left out might be held with the Fermi level between r²SCAN's band edge and HSE06's. One of the runs for each of the O vacancy (2+), the O vacancy (4+), interstitial N (+), interstitial N (3+), interstitial H (+), interstitial H (3+), interstitial C (4+), interstitial O (2+), N on H (4+), N on C (3+), N on O (+), N on O (3+), H on Cd (3+), H on C (+), H on C (5+), H on O (+), H on O (3+), Cd on C (2+), Cd on O (2+), Cd on O (4+), C on N (+), C on H (+), C on H (3+), C on Cd (2+), C on O (2+), C on O (4+), O on H (+), O on H (3+), O on Cd (2+), O on C (2+), the H vacancy (−), the C vacancy (2−), the C vacancy (4−), the O vacancy (2−), interstitial N (−), interstitial H (−), interstitial H (3−), interstitial C (2−), interstitial O (4−), N on H (2−), N on H (4−), N on Cd (5−), N on C (−), N on C (3−), N on O (3−), H on C (3−), H on O (−), H on O (3−), Cd on N (−), Cd on C (2−), Cd on C (4−), C on H (3−), C on O (2−), C on O (4−), O on H (3−), O on Cd (2−), O on Cd (4−) and O on C (2−) gave no usable energy, so a cheaper form may have been missed. A hole or an electron in a wide orbital that is made of a band's own states is taken to move with that band's edge from r²SCAN to HSE06. The formation energies above include that change, which is 0.53 eV for O on Cd (+, spin 1/2), 0.79 eV for Cd on H (−) and 0.79 eV for C on Cd (2−)."]}, "run_times": {"this_property": ["Our DFT code, r²SCAN single point, 2 runs (80 atoms): 12 s (20 k-points) and 19 s (60 k-points) on 16 vCPUs (AMD EPYC).", "Our DFT code, r²SCAN single point with band energies, 4 runs (80 atoms): from 16 s (24 k-points, bands at 4 k-points) to 34 s (20 k-points, bands at 46 k-points) on 16 vCPUs, summing to 98 s.", "Our DFT code, HSE06 single point with band energies (80 atoms, 9 k-points, bands at 2 k-points): 3.3 min on 32 vCPUs (Intel Xeon).", "Our DFT code, r²SCAN DFPT Γ-point phonons, permittivity and Born charges with their ground state (80 atoms, 20 k-points, further k-points of its own for the field's response): 5.7 min on 16 vCPUs (Intel Xeon).", "pydefect, finite-size charge corrections, 365 runs: 2 to 5 s each on 4 vCPUs, summing to 17 min.", "Our DFT code, r²SCAN DFPT permittivity and Born charges with their ground state (80 atoms, 20 k-points, further k-points of its own for the field's response): 35 s on 16 vCPUs (Intel Xeon).", "Our DFT code, RPA@r²SCAN dielectric matrix at one q-point with its ground state (80 atoms, 1 k-point, 3,127 empty bands, 100 eV screening cutoff): 3.0 min on 16 vCPUs (Intel Xeon).", "Our DFT code, DD-RSH-CAM single point (80 atoms, 9 k-points): 2.9 min on 32 vCPUs (Intel Xeon).", "Our DFT code, DD-RSH-CAM's screened stand-in single point with band energies (80 atoms, 9 k-points, bands at 2 k-points): 4.3 min on 32 vCPUs (Intel Xeon).", "Its runs, timed or not, include those on the perfect crystal, and any on an element, but not those behind its hull of competing phases."]}}